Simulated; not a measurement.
{"subject": "Segregation of Al in place of Ni to the Σ3 (111)[1-10] symmetric tilt boundary of NiSi2 (fluorite)", "series": ["Guests in place of Ni at the Σ3 (111)[1-10] symmetric tilt boundary of NiSi2 (fluorite), in which the guest changes", "Al in place of Ni at the grain boundaries of NiSi2 (fluorite), in which the boundary changes"], "method": "Plane-wave PAW r²SCAN, at a cutoff of 480 eV, with no spin–orbit coupling, zero-point energy or entropy. The periodic cell has 210 sites and one guest for every 0.88 nm² of the boundary, 10.1 Å from its images. Its size is fixed, and its second boundary, whose atoms are held, is 16.4 Å away. The learned potential PET-MAD proposed forms at the boundary from 14 starts. r²SCAN relaxed 1 of those forms, mostly the likeliest to be lowest. The perfect crystal, in a cell of 96 sites, was searched likewise. Throughout, the perfect crystal included, the guest replaces one Ni atom. It may prefer another sort of site, which isn't compared here. A guest beside a vacancy wasn't tried, and a large one may lie lower there. Relaxations ran to 0.015 eV/Å, looser than the program's default, on 4 k-points with a Gaussian smearing of 0.25 eV. Each energy is a single point on 21 k-points, at a smearing of 0.15 eV, with a search for lower electronic states, extrapolated to no smearing. In those the program solves a few k-points and interpolates to the rest, which isn't its default, and the search's trials take a coarser mesh. The other cells' meshes are about as dense. The other methods are such single points on r²SCAN's lowest structures, scaled to their own volume of NiSi2: PBEsol (360 eV, lengths × 1.0007) and RPBE (360 eV, lengths × 1.0174). Neighbours are an element's atoms up to 1.25 times as far as its nearest. A segregation energy is a form's energy less that of the guest's lowest form in the perfect crystal, so a negative one means that the boundary binds it. Whether the guest would dissolve or precipitate isn't tested.", "known_errors": "In our tests on 6 cases in conducting compounds, twice the area moved the lowest segregation energy by 0.03 eV on average (3% of the mean size, and at most 0.05 eV), and the change in the work of separation by 0.02 eV on average (2% of the mean size, and at most 0.03 eV). Harder searches on other potentials found a form over 0.05 eV lower, in the bulk or at the boundary, in 1 of 20 random cases, and on the faces in 1 of 20. The wider cells were of NiAl, RuAl and TiN, the searches were in those, ZrN and TaN, and neither had a silicide or an antisite. ", "lab_check": "Too few measurements could be compared to pass or fail our segregation energies in conducting compounds. Against the only one, a loosely measured free energy in NiAl, r²SCAN bound the guest too strongly, by 438% of the measured size.", "clean_boundary": {"method": "r²SCAN", "crystal": "fluorite", "sigma": 3, "disorientation_deg": 60.0, "energy_J_m2": 0.639, "excess_volume_A": 0.82, "work_of_separation_J_m2": 1.59, "roomiest_hole_radius_A": 2.51, "roomiest_hole_radius_in_the_bulk_A": 2.33, "repeat_in_coincidence_cells": 1, "found_by": "A search of 7,980 trials on interatomic potentials, ranked by the learned PET-MAD, varied the grains' slide, the boundary's number of atoms and its repeat, at the crystal's composition. r²SCAN relaxed the lowest candidates, and this is the lowest of those that ended soundly, or the simplest that ties with it."}, "in_the_perfect_crystal": [{"form": "in place of Ni", "r²SCAN": {"site_without_the_guest": {"neighbours": "8 Si at a mean 2.33 Å", "Voronoi_volume_A3": 11.0}, "guest_to_neighbours_A": {"Si": [2.47, 2.47, 2.47, 2.47, 2.47, 2.47, 2.47, 2.47]}, "guest_Voronoi_volume_A3": 13.0, "largest_move_of_the_host_A": 0.14, "guest_Bader_charge_e": 2.19}}], "at_the_boundary": [{"form": "off its site, 0.4 Å from the plane, with one Ni site left empty 1.6 Å away", "such_places_per_nm2": 15.92, "r²SCAN": {"site_without_the_guest": {"neighbours": "7 Si at a mean 2.31 Å", "Voronoi_volume_A3": 12.6}, "guest_off_that_site_A": 1.65, "guest_to_neighbours_A": {"Ni": [2.43], "Si": [2.5, 2.5, 2.5, 2.8, 2.8, 2.8, 3.02, 3.03, 3.03]}, "guest_Voronoi_volume_A3": 17.3, "largest_move_of_the_host_A": 0.25, "guest_Bader_charge_e": 1.9, "segregation_energy_eV": -1.47}}], "lowest_form": {"segregation_energy_eV": {"r²SCAN": -1.47, "PBEsol": -1.6, "RPBE": -1.2}, "agreement": "The methods agree on the sign. In r²SCAN, PBEsol and RPBE the boundary binds the guest. They span 0.40 eV, or 25% of the largest."}, "cohesion": {"method": "The cell is parted at the weakest cut that was found for the clean boundary (others may be as weak) by 13 Å of vacuum, with a dipole correction, and relaxed. The change in the work of separation is the guest's energy on the faces less that in its lowest form at the boundary (Rice and Wang's measure), so a positive one strengthens it and a negative one embrittles it. This is ideal brittle parting, with no plasticity, and it matters only as far as the guest gathers there. r²SCAN relaxed 3 of the potential's forms on the faces.", "lab_check": "Too few measurements could be compared to pass or fail our changes to cohesion in conducting compounds. r²SCAN had the right sign for 0 of 2 guests that mechanical tests find to strengthen NiAl's boundaries, or for 2 of 2 with the guest left where the cut finds it. No other compound was checked.", "doubts": ["Some of these results are doubtful; see the notes after them."], "with_the_guest_in_its_lowest_form_on_or_just_under_either_face": {"form": "1.1 Å beyond the outermost plane of a face that ends in Si, with one Ni site left empty 1.8 Å away", "r²SCAN": {"site_without_the_guest": {"neighbours": "7 Si at a mean 2.30 Å"}, "guest_off_that_site_A": 1.75, "guest_to_neighbours_A": {"Si": [2.42, 2.42, 2.42]}, "largest_move_of_the_host_A": 0.18, "guest_Bader_charge_e": 1.62, "change_in_work_function_eV": -0.23, "segregation_energy_eV": -0.81}, "change_in_work_of_separation_eV_per_guest": {"r²SCAN": 0.66, "PBEsol": 0.87, "RPBE": 0.72}, "at_this_coverage": {"r²SCAN": {"J_m2": 0.12, "percent_of_the_clean_work": 7.6}}, "agreement": "The methods agree on the sign. In r²SCAN, PBEsol and RPBE it raises the work of this parting, which may not be the easiest. They span 0.21 eV, or 24% of the largest."}, "with_the_guest_left_where_that_cut_finds_it": "the same form", "notes_on_the_results": {"doubts": ["A form on the faces that relaxed about 0.4 eV lower isn't counted, since in it the guest or a host's atom moved to the other element's site."]}}, "structure": {"about": "The lowest form at the boundary, relaxed in r²SCAN, in Å, from the guest outwards. The boundary is normal to z.", "cell": [[9.521, -3.298, 0.0], [7.617, 6.597, 0.0], [0.0, 0.0, 32.734]], "atoms": "Al 0.00 0.00 0.00; Ni 0.00 0.00 2.43; Si 2.07 -1.19 -0.73; Si -2.07 -1.20 -0.74; Si -0.01 2.39 -0.73; Si -1.95 -1.13 1.67; Si 1.95 -1.12 1.67; Si 0.00 2.25 1.67; Si 1.82 1.05 -2.17; Si -1.83 1.05 -2.17; Si 0.00 -2.12 -2.17; Si 0.00 0.00 -3.62; Si 1.91 1.10 3.13; Si -1.91 1.10 3.13; Si 0.00 -2.21 3.13; Ni 1.87 3.29 -1.68; Ni 1.91 -3.27 -1.68; Ni -3.79 -0.02 -1.68; Ni 3.79 0.00 -1.67; Ni -1.90 3.28 -1.67; Ni -1.90 -3.29 -1.67; Si 3.81 2.21 -0.78; Si 0.01 -4.41 -0.78; Si -3.82 2.20 -0.78; Ni 1.89 3.29 2.52; Ni -3.80 -0.01 2.52; Ni -1.90 3.29 2.52; Ni 1.90 -3.29 2.52; Ni 3.80 0.00 2.52; Ni -1.90 -3.29 2.52; Si 3.81 2.20 1.63; Si -3.81 2.20 1.63; Si 0.00 -4.40 1.63; Si 0.00 0.00 4.71; Si -0.01 4.44 -2.30; Si 3.85 -2.22 -2.30; Si -3.85 -2.24 -2.30; Ni -1.87 1.08 -4.64; Ni 0.00 -2.16 -4.64; Ni 1.87 1.08 -4.65; Si 0.00 4.42 3.13; Si 3.83 -2.21 3.13; Si -3.83 -2.21 3.13; Si 3.80 0.00 -3.90; Si -1.91 3.30 -3.90; Si -1.90 -3.30 -3.90; Si 1.89 3.29 -3.91; Si 1.91 -3.29 -3.91; Si -3.80 -0.01 -3.91; Si 0.00 2.20 -5.41; Si 1.90 -1.10 -5.41; Si -1.90 -1.10 -5.41; Si -5.71 -1.10 -0.78; Ni 0.00 -2.19 5.54; Ni -1.89 1.09 5.54; Ni 1.89 1.09 5.54; Si -5.71 -1.10 1.63; Si -1.91 -3.30 4.75; Si 3.81 0.00 4.75; Si -1.90 3.30 4.75; Si 1.91 -3.29 4.76; Si -3.81 0.00 4.76; Si 1.90 3.30 4.76; Si 5.71 1.10 -2.24; Ni 3.82 -2.20 -4.71; Ni -0.01 4.41 -4.71; Ni -3.82 -2.21 -4.71; Si 5.71 1.10 3.09; Si -1.91 -1.10 6.28; Si 1.91 -1.10 6.28; Si 0.00 2.20 6.28; Si -3.79 2.19 -5.39; Si 3.79 2.18 -5.39; Si -0.01 -4.38 -5.39; Ni -3.81 -2.20 5.56; Ni 3.82 -2.20 5.56; Ni 0.00 4.41 5.56; Si -1.89 1.09 -6.96; Si 0.00 -2.17 -6.96; Si 1.88 1.09 -6.97; Ni 5.71 1.10 -4.68; Si 0.00 -4.39 6.28; Si -3.80 2.20 6.28; Si 3.80 2.19 6.27; Si -5.71 -1.10 -5.43; Ni 5.71 1.10 5.54; Ni 1.90 -1.09 -7.76; Ni -1.90 -1.10 -7.76; Ni 0.00 2.20 -7.76; Si 0.00 -2.19 7.86; Si -1.90 1.10 7.86; Si 1.90 1.10 7.86; Si 3.81 -2.19 -7.00; Si -3.81 -2.20 -7.00; Si 0.00 4.40 -7.00; Si 0.00 0.00 -8.53; Si -5.71 -1.10 6.29; Ni -0.01 -4.37 -7.73; Ni -3.79 2.20 -7.73; Ni 3.79 2.19 -7.73; Ni 1.90 -1.10 8.63; Ni -1.91 -1.10 8.63; Ni 0.00 2.21 8.63; Si 3.81 -2.20 7.86; Si -3.81 -2.20 7.86; Si 0.00 4.40 7.86; Si 5.71 1.10 -6.98; Si 3.82 0.00 -8.51; Si -1.92 -3.30 -8.51; Si -1.90 3.31 -8.51; Si 1.90 -3.29 -8.52; Si 1.90 3.30 -8.52; Si -3.81 0.00 -8.52; Si 0.00 0.00 9.39; Ni 0.00 -4.39 8.62; Ni 3.80 2.20 8.62; Ni -3.80 2.20 8.62; Ni -5.71 -1.10 -7.77; Si 5.71 1.10 7.85; Si 3.81 0.00 9.39; Si -1.91 -3.29 9.39; Si 1.90 -3.29 9.39; Si -1.91 3.31 9.39; Si -3.81 0.01 9.39; Si 1.90 3.30 9.39; Si 1.90 -1.09 -10.11; Si -1.91 -1.09 -10.10; Si 0.00 2.21 -10.10; Ni -5.71 -1.09 8.63; Ni 0.00 0.01 -10.83; Si 0.00 -4.38 -10.09; Si 3.80 2.20 -10.09; Si -3.80 2.21 -10.09; Si 1.90 -1.09 10.98; Si -1.91 -1.09 10.98; Si 0.00 2.21 10.98; Ni -1.91 -3.29 -10.81; Ni 3.81 0.00 -10.81; Ni -1.91 3.31 -10.81; Ni 1.90 -3.29 -10.83; Ni -3.81 0.01 -10.82; Ni 1.90 3.30 -10.82; Si -5.72 -1.09 -10.11; Ni 0.00 0.01 11.69; Si -0.01 -4.39 10.97; Si 3.80 2.20 10.97; Si -3.81 2.21 10.97; Si -0.01 -2.19 -11.62; Si 1.91 1.11 -11.62; Si -1.91 1.11 -11.62; Ni 3.81 0.01 11.69; Ni -1.91 -3.29 11.69; Ni 1.90 -3.29 11.70; Ni -1.91 3.31 11.69; Ni -3.81 0.01 11.70; Ni 1.90 3.30 11.70; Si 3.81 -2.19 -11.62; Si -3.81 -2.19 -11.62; Si -5.72 -1.09 10.98; Si 0.00 4.41 -11.62; Si -0.01 -2.19 12.50; Si 1.90 1.11 12.50; Si -1.91 1.11 12.50; Si 5.71 1.11 -11.62; Si 3.80 -2.19 12.50; Si -3.81 -2.19 12.50; Si 0.00 4.40 12.50; Si 0.00 0.02 -13.28; Si 5.71 1.11 12.50; Si -1.91 -3.28 -13.27; Si 3.81 0.02 -13.27; Si 1.90 -3.28 -13.28; Si -3.81 0.02 -13.28; Si -1.91 3.32 -13.27; Si 1.90 3.31 -13.28; Ni 0.00 -2.18 -13.85; Ni 1.91 1.11 -13.85; Ni -1.91 1.12 -13.85; Si 0.00 0.02 14.15; Ni 3.81 -2.18 -13.85; Ni -3.81 -2.18 -13.85; Ni 0.00 4.41 -13.85; Si -1.91 -3.28 14.15; Si 1.90 -3.28 14.15; Si 3.81 0.02 14.15; Si -3.81 0.02 14.15; Si -1.91 3.31 14.15; Si 1.90 3.31 14.15; Ni 0.00 -2.18 14.72; Ni 1.90 1.11 14.72; Ni -1.91 1.12 14.72; Si 1.90 -1.09 -14.73; Si -1.91 -1.09 -14.73; Si 0.00 2.21 -14.73; Ni 5.71 1.12 -13.85; Ni 3.81 -2.18 14.72; Ni -3.81 -2.18 14.72; Si 0.00 -4.38 -14.73; Ni 0.00 4.41 14.72; Si 3.81 2.21 -14.73; Si -3.81 2.21 -14.73; Si 1.90 -1.09 15.60; Si -1.91 -1.09 15.60; Si 0.00 2.21 15.60; Ni 5.71 1.11 14.73; Si -5.71 -1.09 -14.73; Si 0.00 -4.38 15.60; Si 3.81 2.21 15.60; Si -3.81 2.21 15.60; Si -5.71 -1.09 15.60"}, "run_times": ["relaxations with the learned potential PET-MAD, which propose the guest's sites, 3 runs (96 to 210 atoms): 63 to 289 s each on 16 vCPUs (AMD EPYC, Intel Xeon).", "r²SCAN relaxation, 2 runs (96 atoms): 52 to 147 s each on 8 vCPUs (AMD EPYC, Intel Xeon).", "r²SCAN single point, with a search for lower electronic states, in the DFT code, 2 runs (96 atoms): 416 to 923 s each on 8 vCPUs (AMD EPYC, Intel Xeon).", "PBEsol stresses of the perfect crystal, for its lattice, in the DFT code (3 atoms): 6 s on 16 vCPUs (AMD EPYC).", "PBEsol single point, with a search for lower electronic states, in the DFT code, 2 runs (96 atoms): 155 to 183 s each on 8 vCPUs (AMD EPYC, Intel Xeon).", "RPBE stresses of the perfect crystal, for its lattice, in the DFT code (3 atoms): 6 s on 16 vCPUs (AMD EPYC).", "RPBE single point, with a search for lower electronic states, in the DFT code, 2 runs (96 atoms): 210 to 476 s each on 8 vCPUs (AMD EPYC, Intel Xeon).", "r²SCAN relaxation, 2 runs (210 atoms): 12 to 20 s each on one H200.", "r²SCAN relaxation, 8 runs (210 atoms): 240 to 751 s each on 16 vCPUs (AMD EPYC, Intel Xeon, Intel Xeon 6975P-C, Intel Xeon Platinum 8488C).", "r²SCAN single point, with a search for lower electronic states, in the DFT code, in which at least one calculation stopped for want of memory (210 atoms): 977 s on 16 vCPUs (AMD EPYC).", "r²SCAN single point, with a search for lower electronic states, in the DFT code, 2 runs (210 atoms): 56 to 86 s each on one H200.", "r²SCAN single point, with a search for lower electronic states, in the DFT code (210 atoms): 1,115 s on 16 vCPUs (Intel Xeon).", "PBEsol single point, with a search for lower electronic states, in the DFT code, 2 runs (210 atoms): 732 to 756 s each on 16 vCPUs (Intel Xeon 6975P-C).", "PBEsol single point, with a search for lower electronic states, in the DFT code (210 atoms): 24 s on one H200.", "RPBE single point, with a search for lower electronic states, in the DFT code, 2 runs (210 atoms): 416 to 782 s each on 16 vCPUs (Intel Xeon, Intel Xeon 6975P-C).", "RPBE single point, with a search for lower electronic states, in the DFT code, 2 runs (210 atoms): 28 to 42 s each on one H200.", "r²SCAN single point, with a search for lower electronic states, in the DFT code (210 atoms): 85 s on one H100.", "PBEsol single point, with a search for lower electronic states, in the DFT code (210 atoms): 31 s on one H100."]}